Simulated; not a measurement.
{"formula": "K2S3O6", "space_group": "Pnma", "property": "spin–orbit splittings at the band edges", "method": {"name": "r²SCAN with spin–orbit coupling", "program": "dft", "known_error": "In our tests on 11 semiconductors with no atom heavier than tellurium, r²SCAN's split-off energies were typically 5% under the measured ones (in Carrier and Wei, arXiv:cond-mat/0403409), while its gaps are usually too narrow, and its spin splittings have had only one test against measurement (Sakano et al., arXiv:1205.3005)."}, "notes": ["The bands, and so the gap, were made self-consistent with spin–orbit coupling, with no atom moved.", "The crystal has an inversion, which with time reversal keeps every level twofold, so no band's spins are split.", "The remaining notes are on the crystal's structure and ground state.", "The gap in r²SCAN is typically 20 to 30% too narrow, by our tests."], "caution": "The crystal's structure or ground state is in some doubt; see the notes after the results.", "values": {"r²SCAN_gap_without_the_coupling_eV": 4.05, "r²SCAN_gap_with_the_coupling_eV": 4.05, "valence_top_at": "Γ", "conduction_bottom_at": "Γ", "valence_spin_splitting_meV": 0, "valence_spin_splitting_coefficient_α_eV_Å": 0, "conduction_spin_splitting_meV": 0, "conduction_spin_splitting_coefficient_α_eV_Å": 0}, "structure": {"cell": {"a": 9.819, "b": 5.726, "c": 13.688}, "sites": [["K", "4c", 0.1322, 0.25, 0.0906], ["K", "4c", 0.1766, 0.25, 0.7607], ["S", "4c", 0.0313, 0.25, 0.3216], ["S", "4c", 0.0929, 0.25, 0.4699], ["S", "4c", 0.3053, 0.25, 0.4697], ["O", "4c", 0.3255, 0.25, 0.5757], ["O", "4c", 0.3838, 0.25, 0.1651], ["O", "8d", 0.0828, 0.0375, 0.2761], ["O", "8d", 0.1445, 0.5381, 0.9227]], "relaxed_in": "r²SCAN", "starting_structure": "a measured one from the Crystallography Open Database"}, "ground_state": {"method": "r²SCAN", "program": "dft", "energy_above_hull_meV_per_atom": 41, "magnetic_order": "none"}, "notes_on_the_results": {"notes": ["Without the coupling, neither edge is a threefold level that lies clear of the other bands, so no split-off energy is given.", "The remaining notes are on the crystal's structure and ground state.", "The crystal's relaxation moved far from the starting structure."]}, "run_times": {"this_property": ["r²SCAN+SOC single point with band energies (44 atoms, 16 k-points, with a search for the band edges over many further k-points): 37 s on 16 vCPUs (AMD EPYC)."]}}